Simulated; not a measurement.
{"formula": "CaYRh4Sn2", "space_group": "P-6m2", "property": "orbital make-up of the electronic states", "method": {"name": "r²SCAN, with Löwdin's projections of the states", "program": "our DFT code", "known_error": "In our tests on 61 crystals, our DFT code and VASP agreed within 0.05 eV on a centre and 1 point on a share nine times in ten, but another choice of orbitals often changes a share by 10 to 60% of itself, and typically moves a centre by 0.1 eV, or by 0.3 for an early metal's d and 0.7 for a metal's p."}, "notes": ["Our DFT code projects the states on free atoms' orbitals, made orthogonal by Löwdin's method, and our own script averages over energy, so counts and shares are approximate.", "A shell's centre is the mean energy of the middle 80% of its filled states, over all its element's atoms, and its marks are the means around their 10% and 90% points. Its count includes its share of the bonds, so a formally empty shell has one too.", "Energies are from the Fermi level, and states are counted down to −12 eV, or −17 for Y 4d, Sn 5s and Sn 5p. A shell may have gaps between its marks, so its centre is a mean and needn't be a level. Weight in a distant band can pull a mark far out, and the centre too.", "Densities of states are of both spins, and are converged to about 5%, except beside narrow peaks and in dips. Those at the Fermi level are averaged over about 0.1 eV, so beside a steep edge they take in its tail.", "The rest of the states lies in shells that aren't named, such as most elements' outer s, or in no orbital, as between the atoms. Most metals' empty p shells aren't projected on, so their neighbours' counts and shares take in part of that weight.", "The empty d shell of Ca is projected on for the shares, and not for the counts.", "The d shells of Ca and Y are wide enough to take in part of the neighbours' states, so their weight in the filled states and at the Fermi level can be too high.", "These states are calculated without spin–orbit coupling, which would split Sn 5p."], "values": {"filled_shells": {"Y 4d": {"electrons_per_atom": 1.9, "centre_eV": -2.57, "lower_mark_eV": -6.0, "upper_mark_eV": -0.5}, "Rh 4d": {"electrons_per_atom": 8.6, "centre_eV": -2.1, "lower_mark_eV": -3.8, "upper_mark_eV": -0.8}, "Sn 5s": {"electrons_per_atom": 1.4, "centre_eV": -8.06, "lower_mark_eV": -8.9, "upper_mark_eV": -3.5}, "Sn 5p": {"electrons_per_atom": 2.7, "centre_eV": -3.38, "lower_mark_eV": -4.8, "upper_mark_eV": -0.9}}, "states_at_the_fermi_level_per_eV_per_atom": 0.61, "mean_states_per_eV_per_atom_in_ranges_from_the_fermi_level": {"−1.5 to 0 eV": 1.21, "−0.3 to 0 eV": 0.59, "0 to 0.3 eV": 0.57, "0 to 1.5 eV": 0.49}, "shares_at_the_fermi_level_percent": {"Rh 4d": 47, "Sn 5p": 19, "Y 4d": 10, "Ca 3d": 6, "Sn 5s": 2, "the rest": 15}, "states_at_the_fermi_level_per_eV_per_atom_of_its_element": {"Ca 3d": 0.29, "Y 4d": 0.51, "Rh 4d": 0.57, "Sn 5s": 0.048, "Sn 5p": 0.47}}, "structure": {"cell": {"a": 4.46, "c": 9.149}, "sites": [["Ca", "1a", 0, 0, 0], ["Y", "1d", "1/3", "2/3", 0.5], ["Rh", "2g", 0, 0, 0.3366], ["Rh", "2h", "1/3", "2/3", 0.1832], ["Sn", "2i", "2/3", "1/3", 0.2531]], "relaxed_in": "r²SCAN", "starting_structure": "a calculated one from the Open Quantum Materials Database"}, "ground_state": {"method": "r²SCAN", "program": "our DFT code", "energy_above_hull_meV_per_atom": 59, "magnetic_order": "none"}, "notes_on_the_results": {"notes": ["Within 1.5 eV of the Fermi level the density of states, per eV and atom and averaged over about 0.1 eV, is highest (1.97) at −1.25 eV. Within 1.5 eV of the Fermi level it is lowest (0.20) at +1.45 eV."]}, "run_times": {"this_property": ["Our DFT code, r²SCAN single point with density of states, 2 runs (8 atoms, 324 k-points, 2,023-point k-mesh for the density of states): 70 to 71 s each on 4 vCPUs (AMD EPYC).", "Of these, the runs added for the analysis of the shells (methods run: r²SCAN) used 4.7 vCPU-minutes.", "Of these, the runs added for the analysis of the Fermi level (methods run: r²SCAN) used 4.7 vCPU-minutes.", "A calculation may also rest on runs that weren't added for it."]}}